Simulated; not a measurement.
{"material": "amorphous Ti₈₀Si₁₅Ba₅ oxide", "family": "optical oxide films and glasses", "design": {"base": "Ti", "second": "Si", "second_percent": 15, "third": "Ba", "third_percent": 5, "fourth": null, "fourth_percent": 0}, "nominal_atomic_percent": {"Ba": 1.69, "O": 66.1, "Si": 5.08, "Ti": 27.12}, "method": "One cell of this glass, which learned potentials quenched from the melt and DFT then relaxed. One cell's values scatter about the glass's. Springs kept the hot anions from pairing. So fast a quench leaves more disorder than a real glass has, and the composition may really crystallise or unmix. VASP then calculated the cells in r²SCAN+rVV10 at one k-point, without spin. A cell counts as relaxed if no force is over 0.15 eV/Å. A learned potential proposes how the ions follow a strain or a field, and directions in which it slides are pinned. That can leave one cell's modulus a fifth too high. The moduli are Voigt's averages, an upper bound. Neighbours are counted within 1.32 times the cation's usual distance to its three nearest anions, and their means are over the cations. The mean bond length averages each kind of bond's median. The formation energy is from the elements' crystals and molecules, whose runs had their own cutoff and k-meshes, with no correction. The electrons' responses are plain r²SCAN's. The spectrum is of independent electrons on a finer mesh, with the empty bands raised by HSE06's shift. Tauc's line is fitted where α is 30,000 to 200,000 per cm, and no gap is given where it ends well below the cells' lowest transitions. The index is at 633 nm, from ε∞ in a finite field, with that spectrum's dispersion.", "check_against_measurements": {"summary": "Against measurements on dense films and bulk glasses of oxides and oxynitrides, this method's mean error, and its root-mean-square error in a change, were: density 1% low and 5% (45 cases); Young's modulus 18% low and 21% (29 cases); index 1% high and 3% (34 cases); dielectric constant κ 3% low and 37% (76 cases); Tauc gap 13% low and 23% (31 cases, and 1 with no value). Over amorphous materials of all sorts, they were 1% high and 2% for 50 bond lengths, and 1% high and 13% for 53 coordination numbers. No formation energy or thermal conductivity was compared.", "properties": {"density": {"bar": "met", "least_change_taken_as_resolved": "12%"}, "Young's modulus": {"bar": "missed, with an error in a change of 21% (23% among films), against a bar of 11% and 64% for predicting no change", "least_change_taken_as_resolved": "26%"}, "refractive index": {"bar": "missed, with an error in a change of 4.1% among films, against a bar of 3.5% and 19% for predicting no change", "least_change_taken_as_resolved": "7%"}, "dielectric constant κ": {"bar": "missed, with an error in a change of 37% (45% among films), against a bar of 15% and 90% for predicting no change", "least_change_taken_as_resolved": "57%"}, "Tauc gap": {"bar": "missed, with an error in a change of 23%, against a bar of 9% and 39% for predicting no change", "least_change_taken_as_resolved": "26%"}, "mean bond length": {"bar": "missed, with an error in a change of 2.7% among films, against a bar of 2% and 22% for predicting no change", "least_change_taken_as_resolved": "4%"}, "mean coordination number": {"bar": "missed, with an error in a change of 13% (15% among films), against a bar of 10% and 69% for predicting no change", "least_change_taken_as_resolved": "17%"}}}, "atoms_in_the_cell": {"Ba": 2, "O": 66, "Si": 5, "Ti": 27}, "density_g_per_cm3": 3.616, "youngs_modulus_gpa": 93.256, "mean_coordination": 5.294, "mean_bond_length_angstrom": 1.967, "formation_energy_ev_per_atom": -3.25, "bulk_modulus_gpa": 78.829, "shear_modulus_gpa": 35.79, "failures": [], "structure_from_the_learned_potential": {"cubic_cell_side_angstrom": 10.823, "positions_angstrom": {"Ba": [[1.877, 8.564, 5.646], [5.841, 7.504, 5.511]], "O": [[5.673, 3.708, 9.913], [7.383, 3.587, 2.311], [10.207, 5.616, 10.224], [4.345, 9.39, 8.098], [5.985, 10.331, 6.369], [4.522, 9.612, 1.59], [9.109, 8.428, 0.029], [3.021, 3.085, 0.015], [0.501, 3.219, 10.681], [2.557, 2.67, 4.171], [6.054, 2.03, 5.213], [5.389, 7.265, 2.486], [10.174, 10.446, 9.399], [1.451, 10.161, 8.007], [9.181, 5.744, 3.728], [3.635, 0.669, 6.501], [9.355, 0.973, 0.744], [10.543, 3.379, 4.422], [2.076, 0.549, 10.245], [8.245, 8.79, 8.126], [1.646, 4.233, 2.347], [9.094, 9.815, 2.368], [0.023, 6.702, 1.812], [4.22, 5.103, 8.673], [6.63, 4.937, 6.63], [2.583, 2.616, 8.062], [7.996, 0.755, 9.248], [10.088, 9.851, 6.483], [5.272, 1.031, 8.551], [6.526, 9.239, 10.095], [0.47, 9.826, 1.077], [10.3, 8.192, 3.674], [2.254, 5.668, 0.064], [1.742, 4.071, 6.093], [7.051, 9.298, 4.006], [4.811, 0.142, 3.794], [3.399, 6.51, 6.345], [9.323, 1.937, 2.967], [9.408, 1.857, 6.647], [0.995, 1.292, 6.059], [4.16, 7.314, 10.354], [3.74, 8.5, 4.052], [1.651, 8.18, 10.169], [0.934, 6.059, 4.316], [10.781, 0.11, 3.995], [9.722, 4.622, 7.372], [6.924, 0.847, 2.764], [7.245, 3.057, 8.074], [5.717, 4.975, 3.972], [6.352, 1.338, 0.456], [8.043, 3.558, 4.989], [8.305, 3.026, 10.547], [5.967, 6.953, 8.256], [1.27, 1.385, 1.966], [7.764, 5.437, 9.319], [4.68, 4.909, 1.271], [2.816, 7.666, 1.735], [4.182, 3.664, 6.218], [8.537, 8.034, 5.641], [9.783, 4.331, 1.609], [8.385, 0.382, 4.883], [10.438, 7.458, 7.521], [0.089, 1.881, 8.715], [7.482, 5.932, 1.15], [1.498, 5.522, 8.236], [4.174, 1.905, 1.959]], "Si": [[10.524, 6.61, 3.431], [9.316, 8.482, 6.962], [4.818, 10.796, 7.392], [2.674, 7.247, 0.187], [4.109, 8.319, 2.522]], "Ti": [[8.513, 4.945, 0.078], [10.55, 0.448, 2.183], [3.97, 4.543, 10.478], [8.766, 9.45, 4.284], [1.808, 2.243, 9.647], [2.734, 2.234, 6.224], [8.261, 9.602, 9.702], [10.621, 5.826, 8.38], [8.917, 3.964, 3.355], [1.307, 4.209, 4.371], [5.261, 8.244, 9.234], [6.437, 2.021, 9.502], [6.245, 5.01, 8.445], [5.825, 3.793, 5.345], [10.101, 8.523, 1.521], [1.101, 9.907, 9.851], [9.902, 1.496, 4.812], [2.562, 2.552, 2.308], [0.127, 0.431, 7.423], [0.564, 4.754, 0.813], [5.192, 0.426, 2.042], [8.499, 3.439, 6.787], [6.363, 0.293, 4.692], [5.999, 5.595, 2.235], [9.467, 1.656, 9.898], [7.764, 1.923, 1.596], [3.029, 5.084, 7.184]]}}, "structure_relaxed_by_dft": {"cubic_cell_side_angstrom": 10.827, "positions_angstrom": {"Ba": [[1.789, 8.557, 5.589], [5.751, 7.534, 5.573]], "O": [[5.677, 3.729, 9.892], [7.394, 3.549, 2.34], [10.215, 5.598, 10.253], [4.401, 9.433, 8.168], [5.989, 10.324, 6.343], [4.521, 9.611, 1.598], [9.188, 8.453, 10.77], [2.948, 3.129, 0.047], [0.406, 3.158, 10.652], [2.556, 2.66, 4.162], [6.132, 2.038, 5.253], [5.352, 7.251, 2.496], [10.245, 10.499, 9.4], [1.493, 10.123, 8.003], [9.185, 5.716, 3.714], [3.666, 0.69, 6.546], [9.386, 0.993, 0.749], [10.535, 3.336, 4.44], [2.101, 0.563, 10.234], [8.235, 8.913, 8.117], [1.624, 4.218, 2.343], [9.107, 9.791, 2.309], [0.019, 6.67, 1.786], [4.188, 5.14, 8.689], [6.425, 5.067, 6.656], [2.598, 2.655, 8.072], [8.088, 0.836, 9.244], [10.142, 9.832, 6.501], [5.367, 1.053, 8.539], [6.585, 9.32, 10.167], [0.504, 9.815, 1.078], [10.27, 8.163, 3.652], [2.249, 5.663, 0.087], [1.72, 4.055, 6.096], [6.936, 9.246, 3.92], [4.793, 0.213, 3.79], [3.327, 6.505, 6.349], [9.308, 1.891, 3.012], [9.419, 1.761, 6.599], [1.03, 1.27, 6.065], [4.169, 7.342, 10.403], [3.727, 8.545, 4.067], [1.641, 8.16, 10.176], [0.93, 6.038, 4.294], [0.065, 0.08, 3.956], [9.759, 4.539, 7.439], [6.928, 0.803, 2.751], [7.254, 3.111, 8.017], [5.703, 4.966, 3.988], [6.393, 1.348, 0.44], [8.013, 3.688, 5.064], [8.31, 3.049, 10.553], [5.985, 7.019, 8.365], [1.266, 1.416, 1.931], [7.79, 5.449, 9.328], [4.696, 4.887, 1.27], [2.788, 7.674, 1.759], [4.157, 3.642, 6.204], [8.48, 8.064, 5.642], [9.79, 4.293, 1.626], [8.406, 0.258, 4.835], [10.342, 7.42, 7.516], [0.123, 1.902, 8.658], [7.486, 5.933, 1.194], [1.464, 5.508, 8.257], [4.182, 1.91, 1.89]], "Si": [[10.52, 6.587, 3.408], [9.283, 8.509, 6.953], [4.865, 10.815, 7.409], [2.669, 7.242, 0.206], [4.089, 8.326, 2.537]], "Ti": [[8.507, 4.961, 0.084], [10.6, 0.412, 2.147], [3.961, 4.543, 10.489], [8.641, 9.358, 4.179], [1.809, 2.256, 9.635], [2.733, 2.22, 6.218], [8.297, 9.698, 9.706], [10.588, 5.814, 8.406], [8.911, 3.932, 3.392], [1.292, 4.186, 4.372], [5.293, 8.318, 9.339], [6.511, 2.067, 9.497], [6.218, 5.09, 8.466], [5.828, 3.818, 5.386], [10.119, 8.497, 1.465], [1.152, 9.907, 9.837], [9.945, 1.386, 4.783], [2.577, 2.558, 2.295], [0.157, 0.395, 7.437], [0.552, 4.714, 0.814], [5.196, 0.429, 2.028], [8.573, 3.353, 6.787], [6.357, 0.326, 4.679], [5.992, 5.599, 2.259], [9.574, 1.741, 9.924], [7.788, 1.899, 1.595], [2.993, 5.07, 7.197]]}}, "run_times": ["melt and quench on the learned potential PET-MAD-S 1.6 (with VASP's single points, to correct its pressure), 6 runs (98 to 100 atoms): 6,156 to 8,752 s each on 4 vCPUs (AMD EPYC, Intel Xeon).", "r²SCAN+rVV10 relaxation in VASP, 6 runs (98 to 100 atoms): 592 to 2,189 s each on 16 vCPUs (AMD EPYC).", "r²SCAN response to a field in VASP, 4 runs (98 to 100 atoms): 1,419 to 2,280 s each on 16 vCPUs (AMD EPYC, Intel Xeon).", "r²SCAN+rVV10 force constants in VASP, 4 runs (98 to 100 atoms): 789 to 2,385 s each on 16 vCPUs (AMD EPYC).", "r²SCAN+rVV10 elastic constants in VASP, 6 runs (98 to 100 atoms): 1,626 to 3,113 s each on 16 vCPUs (AMD EPYC, Intel Xeon).", "HSE06 levels in VASP, 4 runs (98 to 100 atoms): 257 to 461 s each on 16 vCPUs (AMD EPYC).", "r²SCAN optical spectrum in VASP, 4 runs (98 to 100 atoms): 552 to 1,587 s each on 16 vCPUs (AMD EPYC, Intel Xeon)."]}